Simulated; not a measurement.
{"material": "amorphous SiO₂/largely crystalline HfO₂ with an oxide layer of 50% Al and 50% Ce, at 10.9×10¹⁴ cations/cm²", "family": "thinner and thicker dipole layers between amorphous silica and largely crystalline hafnia", "design": {"dopant": "Al", "codopant": "Ce", "share": 50, "cations": 12}, "added_cations_1e14_per_cm2": {"Al": 5.44, "Ce": 5.44}, "method": "Learned potentials made this structure. NEP89 quenched the two films, and PET-MAD relaxed them, and then, with every mass set to 25 u, melted the middle of the stack at 5000 K, held it at 3200 K for 4.5 ps, cooled it to 1400 K in 9 ps and then to 100 K, and relaxed it. r²SCAN at 500 eV (PAW, Γ point, dipole correction) then relaxed it for up to 12 steps, towards 0.12 eV/Å. Atoms tagged 0 stayed where the potentials put them, and those tagged 2 moved as one body. The undoped stacks' and crystalline oxides' values were calculated beforehand in the DFT code, with the same PAW files. A threshold shift is the vacuum step of a blank, which is the same stack with a layer of HfO₂, less this stack's. The blank's layer has as many cations as this one. What HSE06 adds to the blank is taken from a blank with eight. No cell was tested for whether bonds still join the silica to the hafnia.", "check_against_measurements": "At this dose the method failed its check. With La, Al and Y, mean shifts from the blank were 0.37 V off, where predicting no shift gives 0.29, though the three came out in the measured order. From the stack with no layer, which wasn't the check's zero, they were 0.20 V off. The measured values were interpolated or scaled from other doses, and the other elements and quantities are unchecked at this one. Measured with Al alone, in other stacks: +40 mV for each 10¹⁴/cm² (Suarez-Segovia et al., IEEE Electron Device Letters), and +0.12 V for 0.56 nm of its oxide (Zheng et al., IEEE Transactions on Electron Devices, 2022). No measured shift was compared for Ce.", "limits": "There is no silicon channel, gate metal or fixed charge, and the layer was put at the interface by hand. The potentials have no explicit long-range electrostatics. PET-MAD's energies favour large dipoles more than r²SCAN's do, so it probably exaggerates differences between layers. The slab's free faces can set its gap. The melt's height is fixed by an assumed volume for each oxide, which the added thickness mostly repeats.", "note": "This is one small glass. Its step scatters from glass to glass by 0.6 to 1.2 V, depending on the layer, so only the mean of many is a prediction. A state's shares are as the DFT code divides it among the atoms, and another division would give other shares.", "zero_of_the_shifts": "The blank only adds HfO₂ to HfO₂, which should shift nothing, yet its vacuum step lies 0.41 ± 0.05 V from that of the stack with no layer, for an unknown cause. So the zero of these shifts is unsure by about that much, and those from the blank were mostly more negative than the measured ones.", "threshold_shift_of_all_cells_V": {"mean": -0.475, "standard_error": 0.065, "cells": 122, "mean_from_the_stack_with_no_layer": -0.058}, "r2SCAN": {"vacuum_step_hafnia_less_silica_eV": -1.954, "slab_gap_eV": 1.949, "highest_filled_state_shares": {"O": 0.96, "Si": 0.03, "Hf": 0.0, "Ce": 0.0, "Al": 0.0}, "lowest_empty_state_shares": {"O": 0.04, "Si": 0.0, "Hf": 0.0, "Ce": 0.96, "Al": 0.0}, "threshold_shift_V": 0.038, "largest_force_left_eV_per_angstrom": 0.07, "dopants": {"Al": {"effective_coordination_number": 4.25, "oxygen_bond_angstrom": 1.794, "share_of_its_oxygens_on_Si": 0.33, "share_of_its_oxygens_on_Hf": 0.46}, "Ce": {"effective_coordination_number": 4.65, "oxygen_bond_angstrom": 2.209, "share_of_its_oxygens_on_Si": 0.35, "share_of_its_oxygens_on_Hf": 0.42}}, "Si_O_Si_bridges": 40, "oxygens_on_one_Si": 16, "O_O_bonds": 0}, "structure_from_the_learned_potentials": {"cell_angstrom": [10.5, 10.5, 30.0], "elements": "O Si Si Si O O O Si O O O Si Si O Si O Si Si Si O Si O O Si O O O Si Si O O O O O Si O O Si O O Si O O O O Si O O Si O O O O Si O Si O O O Si Si O O Si O O O O O O O O O O O O O O O Hf O O O Hf O O O Hf O O Hf O Hf O O O O Hf O O O Hf O O Hf O O Hf Hf Hf O O O Hf O Hf O O O O O Hf Hf Hf Hf O O O Hf Hf O O Hf O O O Hf Hf Hf O Hf O O O O O O O O O Ce O O O O Al O O Ce Ce O O Ce Al Al O Ce O O O O Al Al Ce Al O O", "tags": "001111000001101110010001101001100011101001111100110101001111100011011110122121111112121212212111211222211221211221212212121221111222122211212221111111111111111111111111111111111", "positions_angstrom": [[3.377, 3.662, 5.755], [4.443, 4.417, 6.738], [7.391, 6.77, 8.761], [6.279, 2.501, 10.434], [1.762, 2.205, 12.16], [3.455, 6.448, 19.291], [4.053, 10.207, 8.203], [3.452, 9.07, 7.2], [10.32, 10.194, 5.568], [0.429, 7.787, 6.851], [9.6, 4.135, 7.066], [4.352, 6.552, 11.559], [4.672, 0.223, 9.612], [0.727, 4.237, 5.111], [8.621, 4.446, 10.398], [7.592, 3.278, 9.922], [4.648, 5.443, 14.384], [1.226, 7.245, 8.2], [0.24, 4.218, 8.185], [3.398, 0.82, 10.488], [5.361, 7.169, 6.683], [0.87, 9.965, 8.023], [9.397, 2.346, 5.077], [9.23, 8.636, 9.7], [0.841, 1.372, 9.773], [4.699, 8.564, 6.296], [10.342, 9.78, 19.481], [9.644, 3.925, 5.479], [10.428, 0.563, 8.698], [10.052, 8.344, 13.67], [9.309, 10.26, 9.512], [4.219, 6.012, 6.616], [7.773, 5.666, 7.71], [6.551, 6.678, 5.691], [2.134, 1.88, 10.608], [5.117, 3.6, 10.69], [10.002, 4.05, 9.596], [0.819, 9.331, 6.523], [3.668, 2.408, 15.979], [2.749, 7.837, 8.038], [1.814, 3.294, 5.957], [7.917, 5.915, 10.079], [6.591, 1.716, 11.802], [6.28, 9.298, 12.807], [9.028, 4.374, 11.966], [9.728, 7.178, 14.678], [6.019, 4.172, 6.346], [0.948, 5.666, 8.296], [6.501, 8.663, 11.336], [5.698, 1.454, 9.326], [9.992, 1.498, 7.445], [9.166, 0.519, 13.263], [1.41, 1.772, 5.547], [3.886, 4.192, 9.835], [2.364, 9.515, 6.072], [7.235, 5.285, 6.201], [4.253, 5.47, 12.812], [2.538, 3.364, 10.106], [0.22, 7.885, 9.504], [1.52, 10.322, 16.384], [0.447, 7.701, 17.397], [4.112, 3.984, 8.263], [5.928, 7.349, 8.211], [10.37, 1.303, 5.863], [3.781, 5.753, 10.263], [0.814, 2.906, 15.192], [1.483, 3.366, 7.555], [8.331, 8.049, 8.501], [5.558, 9.557, 10.316], [6.438, 1.225, 15.801], [3.459, 7.838, 11.931], [8.346, 4.826, 5.084], [4.506, 0.676, 14.068], [3.414, 5.362, 23.105], [10.413, 0.111, 23.102], [8.688, 1.598, 21.222], [6.913, 7.889, 22.915], [5.185, 6.712, 21.216], [8.536, 4.092, 21.214], [3.439, 7.987, 20.76], [3.46, 9.406, 19.289], [1.63, 1.617, 21.278], [7.122, 8.714, 15.754], [10.414, 3.888, 24.491], [6.827, 1.517, 19.304], [8.662, 2.594, 24.862], [3.554, 1.604, 19.316], [1.664, 1.224, 23.385], [1.864, 4.015, 17.704], [5.163, 7.846, 24.87], [3.414, 3.886, 24.488], [10.247, 2.045, 19.165], [5.165, 1.223, 23.385], [0.109, 7.299, 18.942], [1.541, 6.678, 21.106], [1.401, 1.108, 17.369], [3.412, 2.635, 22.901], [7.051, 10.162, 17.013], [5.081, 0.083, 17.487], [1.668, 5.034, 24.922], [3.414, 0.108, 23.099], [8.664, 6.48, 23.402], [1.663, 2.594, 24.855], [4.735, 4.407, 17.766], [1.502, 5.62, 19.234], [8.664, 10.291, 24.919], [10.414, 5.364, 23.109], [6.945, 8.135, 20.791], [10.413, 9.143, 24.497], [8.64, 0.358, 19.564], [5.566, 4.247, 14.889], [5.164, 2.593, 24.857], [10.406, 2.639, 22.904], [0.276, 2.842, 17.213], [5.164, 5.033, 24.92], [10.384, 8.226, 20.85], [10.405, 7.89, 22.916], [8.661, 7.848, 24.877], [6.968, 9.502, 19.055], [6.912, 2.637, 22.902], [7.078, 6.665, 19.408], [8.663, 1.227, 23.387], [6.887, 2.884, 20.765], [5.166, 6.475, 23.398], [6.915, 3.886, 24.49], [10.087, 4.794, 19.402], [5.169, 1.508, 21.288], [1.813, 4.04, 20.508], [5.13, 0.197, 19.546], [3.414, 9.142, 24.494], [6.916, 5.362, 23.107], [1.665, 10.289, 24.916], [10.328, 3.157, 20.82], [5.163, 10.289, 24.916], [1.661, 7.847, 24.869], [8.666, 5.035, 24.923], [5.373, 5.506, 19.356], [3.41, 2.822, 20.863], [6.914, 9.141, 24.496], [1.474, 6.465, 17.105], [1.664, 6.476, 23.399], [6.915, 0.109, 23.102], [3.412, 7.887, 22.913], [8.578, 9.311, 21.062], [9.148, 3.745, 16.549], [5.268, 6.913, 14.699], [3.012, 10.342, 15.766], [8.117, 8.57, 10.957], [0.343, 5.94, 14.592], [0.426, 0.074, 15.272], [3.686, 8.999, 13.691], [3.218, 5.12, 15.308], [5.863, 7.14, 11.295], [7.838, 2.981, 14.325], [8.8, 6.741, 21.198], [0.053, 9.989, 13.655], [1.798, 10.222, 13.165], [1.297, 9.07, 17.384], [2.357, 1.699, 14.083], [6.902, 3.796, 16.571], [2.461, 7.79, 14.783], [9.814, 7.7, 16.267], [7.135, 0.788, 13.565], [6.906, 7.019, 15.402], [4.587, 0.9, 15.947], [6.948, 5.809, 16.694], [9.485, 3.964, 14.009], [8.317, 6.418, 14.459], [5.22, 9.223, 20.985], [5.054, 4.032, 20.695], [1.704, 9.173, 21.12], [3.404, 3.93, 16.753], [8.428, 5.407, 19.944], [1.728, 0.229, 19.502], [1.89, 6.291, 15.373], [7.145, 4.243, 19.161], [8.749, 0.45, 17.547]]}, "structure_after_r2SCAN": {"cell_angstrom": [10.5, 10.5, 30.0], "elements": "O Si Si Si O O O Si O O O Si Si O Si O Si Si Si O Si O O Si O O O Si Si O O O O O Si O O Si O O Si O O O O Si O O Si O O O O Si O Si O O O Si Si O O Si O O O O O O O O O O O O O O O Hf O O O Hf O O O Hf O O Hf O Hf O O O O Hf O O O Hf O O Hf O O Hf Hf Hf O O O Hf O Hf O O O O O Hf Hf Hf Hf O O O Hf Hf O O Hf O O O Hf Hf Hf O Hf O O O O O O O O O Ce O O O O Al O O Ce Ce O O Ce Al Al O Ce O O O O Al Al Ce Al O O", "tags": "001111000001101110010001101001100011101001111100110101001111100011011110122121111112121212212111211222211221211221212212121221111222122211212221111111111111111111111111111111111", "positions_angstrom": [[3.377, 3.662, 5.755], [4.443, 4.417, 6.738], [7.396, 6.78, 8.745], [6.265, 2.508, 10.423], [1.712, 2.2, 12.15], [3.526, 6.459, 19.269], [4.053, 10.207, 8.203], [3.452, 9.07, 7.2], [10.32, 10.194, 5.568], [0.429, 7.787, 6.851], [9.6, 4.135, 7.066], [4.355, 6.536, 11.557], [4.663, 0.231, 9.608], [0.727, 4.237, 5.111], [8.612, 4.462, 10.384], [7.568, 3.303, 9.92], [4.716, 5.419, 14.379], [1.226, 7.245, 8.2], [0.24, 4.218, 8.185], [3.395, 0.844, 10.486], [5.361, 7.169, 6.683], [0.87, 9.965, 8.023], [9.397, 2.346, 5.077], [9.226, 8.637, 9.692], [0.838, 1.38, 9.766], [4.699, 8.564, 6.296], [10.382, 9.801, 19.444], [9.644, 3.925, 5.479], [10.428, 0.563, 8.698], [10.084, 8.262, 13.682], [9.314, 10.261, 9.523], [4.219, 6.012, 6.616], [7.773, 5.666, 7.71], [6.551, 6.678, 5.691], [2.122, 1.889, 10.597], [5.086, 3.585, 10.701], [9.991, 4.053, 9.596], [0.819, 9.331, 6.523], [3.721, 2.397, 15.949], [2.749, 7.837, 8.038], [1.814, 3.294, 5.957], [7.925, 5.937, 10.076], [6.581, 1.726, 11.791], [6.284, 9.277, 12.824], [9.008, 4.386, 11.96], [9.788, 7.12, 14.726], [6.019, 4.172, 6.346], [0.948, 5.666, 8.296], [6.486, 8.661, 11.338], [5.701, 1.451, 9.319], [9.992, 1.498, 7.445], [9.258, 0.423, 13.168], [1.41, 1.772, 5.547], [3.873, 4.191, 9.828], [2.364, 9.515, 6.072], [7.235, 5.285, 6.201], [4.286, 5.459, 12.817], [2.517, 3.38, 10.115], [0.212, 7.886, 9.509], [1.564, 10.31, 16.359], [0.533, 7.695, 17.406], [4.112, 3.984, 8.263], [5.928, 7.349, 8.211], [10.37, 1.303, 5.863], [3.77, 5.748, 10.267], [0.803, 2.881, 15.147], [1.483, 3.366, 7.555], [8.332, 8.061, 8.486], [5.523, 9.568, 10.352], [6.456, 1.143, 15.704], [3.454, 7.81, 11.944], [8.346, 4.826, 5.084], [4.474, 0.666, 14.025], [3.479, 5.394, 23.079], [10.478, 0.143, 23.076], [8.755, 1.625, 21.187], [6.978, 7.921, 22.888], [5.257, 6.738, 21.179], [8.593, 4.119, 21.203], [3.505, 8.007, 20.731], [3.527, 9.419, 19.27], [1.694, 1.639, 21.246], [7.18, 8.654, 15.798], [10.479, 3.92, 24.464], [6.873, 1.551, 19.28], [8.727, 2.626, 24.836], [3.606, 1.623, 19.291], [1.728, 1.256, 23.358], [1.897, 4.001, 17.67], [5.228, 7.878, 24.844], [3.479, 3.918, 24.461], [10.303, 2.066, 19.132], [5.23, 1.256, 23.358], [0.188, 7.314, 18.944], [1.62, 6.702, 21.092], [1.429, 1.116, 17.311], [3.477, 2.667, 22.875], [7.089, 10.15, 16.999], [5.129, 0.12, 17.466], [1.732, 5.066, 24.895], [3.478, 0.14, 23.073], [8.729, 6.512, 23.376], [1.728, 2.626, 24.829], [4.781, 4.348, 17.766], [1.579, 5.634, 19.238], [8.729, 10.323, 24.892], [10.479, 5.396, 23.083], [7.004, 8.159, 20.766], [10.478, 9.176, 24.471], [8.695, 0.392, 19.531], [5.688, 4.239, 14.833], [5.229, 2.625, 24.83], [10.471, 2.671, 22.877], [0.304, 2.844, 17.185], [5.229, 5.065, 24.894], [10.437, 8.266, 20.829], [10.47, 7.923, 22.89], [8.726, 7.88, 24.85], [7.023, 9.527, 19.026], [6.977, 2.669, 22.876], [7.154, 6.683, 19.388], [8.728, 1.259, 23.361], [6.941, 2.914, 20.743], [5.231, 6.508, 23.372], [6.98, 3.918, 24.464], [10.158, 4.822, 19.408], [5.224, 1.535, 21.263], [1.883, 4.054, 20.481], [5.18, 0.219, 19.531], [3.479, 9.174, 24.468], [6.981, 5.394, 23.08], [1.73, 10.321, 24.889], [10.386, 3.179, 20.797], [5.228, 10.321, 24.89], [1.726, 7.88, 24.842], [8.73, 5.067, 24.896], [5.442, 5.525, 19.301], [3.473, 2.838, 20.84], [6.979, 9.174, 24.47], [1.571, 6.472, 17.112], [1.729, 6.509, 23.372], [6.98, 0.141, 23.076], [3.476, 7.919, 22.887], [8.625, 9.347, 21.043], [9.178, 3.782, 16.557], [5.334, 6.886, 14.702], [3.061, 10.313, 15.759], [8.094, 8.572, 10.941], [0.418, 5.9, 14.631], [0.473, 0.007, 15.234], [3.755, 8.972, 13.676], [3.31, 5.097, 15.324], [5.858, 7.136, 11.297], [7.972, 2.866, 14.356], [8.866, 6.769, 21.178], [0.118, 9.899, 13.622], [1.849, 10.175, 13.133], [1.355, 9.078, 17.382], [2.387, 1.65, 14.036], [6.955, 3.746, 16.574], [2.522, 7.765, 14.793], [9.879, 7.674, 16.295], [7.235, 0.775, 13.512], [6.948, 6.968, 15.447], [4.618, 0.882, 15.904], [6.906, 5.781, 16.759], [9.554, 3.962, 13.98], [8.378, 6.342, 14.545], [5.287, 9.256, 20.975], [5.109, 4.057, 20.641], [1.762, 9.199, 21.081], [3.446, 3.892, 16.76], [8.495, 5.43, 19.932], [1.782, 0.252, 19.466], [1.978, 6.267, 15.387], [7.22, 4.257, 19.143], [8.755, 0.53, 17.495]]}, "run_times": ["melt and quench of 2 cells with the learned potential PET-MAD, 64 runs (177 atoms): 2,208 to 4,843 s each on 4 vCPUs (AMD EPYC, Intel Xeon).", "r²SCAN relaxation, 127 runs (177 atoms): 506 to 12,526 s each on 16 vCPUs (AMD EPYC, Intel Xeon).", "HSE06 single point, 4 runs (177 atoms): 598 to 713 s each on 16 vCPUs (AMD EPYC).", "r²SCAN relaxation, with no result as it passed its time limit: 21,604 s on 16 vCPUs (AMD EPYC)."]}